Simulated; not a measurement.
{"formula": "Pt5Cu2Au", "space_group": "Pbam", "property": "optical response and colour of a metal", "method": {"name": "r²SCAN", "program": "dft", "known_error": "In our tests on 21 metals, its reflectance near 633 nm missed the measured one by 4 percentage points in the median, but by 19 to 28 in copper, TiN and AuAl₂, and in an earlier test by 38 in VN."}, "notes": ["The spectrum is that of independent particles, without local fields or spin–orbit coupling. The free electrons' damping isn't calculated, but taken as 0.1 eV. The transitions between bands are smeared by 0.1 eV, and their lifetimes, which would smooth peaks and dips, are left out.", "A reflectance is a flat surface's at normal incidence, and the colour is that of its mirror reflection in daylight. They and ε are means over polarisations. The film is free-standing and has that mean ε, and the sunlight is AM1.5G. The sphere is far smaller than the wavelength, and a value for a range is a mean over photon energy.", "r²SCAN puts the filled d bands of Cu too high, so any transitions from them begin too low, in a true metal by some tenths of an eV.", "The lowest plasmon is taken as the first energy at which ε₁ rises through zero with an ε₂ under 2, or under 5 if that zero is sharp. The strongest peak of energy loss can lie far higher. Over 8 eV ε₁ often grazes zero, so the plasmon can be many eV wide, and another zero could have counted. Its energy hasn't been tested against measurement."], "values": {"unscreened_plasma_energy_of_free_electrons_eV": 4.74, "least_unscreened_plasma_energy_over_polarisations_eV": 4.42, "polarisation_of_plasmon_and_onset": "along a", "lowest_plasmon_eV": 23.04, "interband_onset_eV": null, "reflectance_percent": {"450 nm": 68, "550 nm": 71, "633 nm": 71, "650 nm": 72}, "permittivity_at_633_nm": {"ε1": -16, "ε2": 21}, "interband_ε2": {"0.5 eV": 152, "0.75 eV": 93, "1 eV": 54, "1.25 eV": 35, "1.5 eV": 28, "2 eV": 21, "3 eV": 9.6, "5 eV": 4.7}, "plasmonic_quality_−ε1/ε2_at_633_nm": 0.75, "colour_CIELAB": {"L*": 87, "a*": -1, "b*": 3, "C*": 3}, "sunlight_absorbed_by_an_opaque_piece_percent": 25, "daylight_through_a_10_nm_film_percent": 20, "width_of_hyperbolic_range_eV": 0.0, "absorption_of_a_small_sphere_in_water_um2_per_um3": {"400 to 700 nm": 15, "700 to 1350 nm": 2.7}, "mean_interband_ε2_from_800_to_2500_nm": 65}, "structure": {"cell": {"a": 5.496, "b": 10.966, "c": 3.903}, "sites": [["Pt", "2a", 0, 0, 0], ["Pt", "4g", 0.0125, 0.2475, 0], ["Pt", "4h", 0.2411, 0.871, 0.5], ["Cu", "4h", 0.2451, 0.6245, 0.5], ["Au", "2c", 0, 0.5, 0]], "relaxed_in": "r²SCAN", "starting_structure": "a calculated one from the Alexandria database"}, "ground_state": {"method": "r²SCAN", "program": "dft", "energy_above_hull_meV_per_atom": 44, "magnetic_order": "none"}, "notes_on_the_results": {"notes": ["The free electrons' plasma energy is 4.74 eV (5.0 along a, 4.8 along b and 4.4 along c). The plasmon is given for light polarised along a, where the crystal conducts best. That polarisation's ε₁ first rises through zero at 5.83 eV, but with an ε₂ of 4.0 that is too damped to count as a plasmon. With such a loss a zero counts only if its width is under a fifth of its energy, and this one's width is 3.84 eV. The lowest zero that is sharp, or has little loss, is the plasmon at 23.04 eV.", "For light polarised along a, the ε₂ of the transitions between bands is already over 1 at 0.3 eV, the lowest energy that is looked at, so no onset is given. A clear window, in which it stays under 1 just above the plasmon, is looked for only where the plasmon lies under 5 eV.", "The absorption of a small sphere of it in water has no strong, clear peak between 0.5 and 5 eV, but rises to 101 μm² per μm³ by 5 eV. The sphere's plasmon needs ε₁ near −3.5 and a small ε₂."]}, "run_times": {"this_property": ["r²SCAN single point with independent-particle optics (16 atoms, 252 k-points, 126-point k-mesh for the optics, 271 bands, k·p interpolation between the k-points): 6.8 min on 4 vCPUs (Intel Xeon)."]}}